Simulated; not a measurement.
{"formula": "CsSmGeSe4", "space_group": "P2_12_12_1", "property": "relaxed structure and ground state", "method": {"name": "rVV10", "program": "VASP 6.6.1", "in_general": "The crystal is relaxed with density functional theory in VASP, a plane-wave PAW code, using rVV10, a nonlocal van der Waals functional, with spin. DFT starts from a learned potential's guess (PET-MAD or PET-OMat) where that lies near the starting structure, and from the starting structure too where the guess goes far. A few collinear magnetic orders are tried wherever a moment survives, and the relaxation keeps the starting symmetry unless such an order lowers it. All this is at 0 K, for perfectly ordered crystals, without zero-point energy, spin–orbit coupling or a Hubbard U. VASP gives the energies, forces and stresses, and our own optimiser moves the atoms and the cell, with the stress corrected for the finite cutoff.", "caveats": ["Sm's empty 4f level may really lie below the conduction band, and narrow the gap.", "Holding 4f in the core can leave false steps in formation energy against La and Lu, which keep it in the valence. We haven't measured them in rVV10. A frozen 4f shell overstates the lanthanides' contraction. In our r²SCAN tests against measured cells, insulators' volumes were typically 2% too large with Pr or Nd and 1 to 2% too small with Dy to Tm, against 0.5% too large with Y, La or Lu.", "Our PAW files hold the 4f electrons of Sm in the core, as those of a trivalent ion, so its 4f moments and levels are left out unless a method treats that shell by name."]}, "notes": ["Sm is calculated as trivalent, with its 4f electrons held in the core, so their moment and levels are left out."], "values": {"volume_Å3_per_atom": 32.03, "density_g_per_cm3": 4.97, "formation_energy_eV_per_atom": -1.146, "band_gap_eV": 1.42, "least_direct_gap_eV": 1.42, "magnetic_order_without_4f_moments": "none"}, "structure": {"cell": {"a": 6.827, "b": 7.166, "c": 18.334}, "sites": [["Cs", "4a", -0.0033, 0.0091, 0.0302], ["Sm", "4a", 0.2073, 0.5147, 0.726], ["Ge", "4a", 0.2125, 0.0201, 0.3375], ["Se", "4a", 0.0493, 0.735, 0.858], ["Se", "4a", 0.0648, 0.5173, 0.0841], ["Se", "4a", 0.093, 0.2591, 0.8513], ["Se", "4a", 0.1024, 0.0854, 0.2155]], "relaxed_in": "rVV10", "starting_structure": "a measured one from the Crystallography Open Database", "before_relaxation": {"space_group": "P2_12_12_1", "cell": {"a": 6.707, "b": 7.067, "c": 18.334}, "sites": [["Cs", "4a", 0.007, 0.0073, 0.0307], ["Sm", "4a", 0.2068, 0.5184, 0.7265], ["Ge", "4a", 0.2108, 0.0177, 0.3356], ["Se", "4a", 0.0556, 0.7395, 0.8564], ["Se", "4a", 0.0641, 0.5145, 0.0879], ["Se", "4a", 0.0958, 0.2576, 0.8492], ["Se", "4a", 0.1034, 0.0794, 0.2161]]}}, "measured": ["Measured at 298 K: a = 6.707 Å, b = 7.067 Å and c = 18.334 Å (Martin and Dorhout, Inorganic Chemistry, 2003; COD 4310304). The relaxed volume is 3.2% larger. In the measured cell, the relaxed fractional coordinates put every atom within 0.08 Å of its measured place."], "notes_on_the_results": {"notes": ["Relaxed CsSmGeSe₄: space group P2_12_12_1, 28 atoms in the primitive cell, 32.03 Å³ per atom, 4.97 g/cm³", "Neighbours: Cs has 9 Se at 3.52 to 4.41 Å and 1 Ge at 4.06 Å [1 more Se at 4.64 Å]. Sm has 7 Se at 2.99 to 3.15 Å. Ge has 4 Se (1 at 2.38, 2 at 2.41 and 1 at 2.42 Å) [GeSe₄ tetrahedron, angles 102 to 117°]. Se1 and Se3 have 1 Ge at 2.41 to 2.42 Å, 2 Sm at 3.04 to 3.08 Å and 2 Cs at 3.74 to 4.07 Å. Se2 has 1 Ge at 2.38 Å, 1 Sm at 3.04 Å and 4 Cs (3 at 3.62 to 3.80 and 1 at 4.41 Å). Se4 has 1 Ge at 2.41 Å, 2 Sm at 2.99 and 3.15 Å and 1 Cs at 3.52 Å. The shortest Sm–Ge distance is 3.58 Å.", "DFT ends in this structure both from the starting structure and from a learned potential's guess.", "Formation energy: −1.146 eV per atom, from bcc Cs (space group Im-3m), rhombohedral Sm (space group R-3m), Ge (space group Fd-3m) and trigonal Se (space group P3_121).", "Holding 4f in the core can leave false steps in formation energy against La and Lu, which keep it in the valence. We haven't measured them in rVV10. A frozen 4f shell overstates the lanthanides' contraction. In our r²SCAN tests against measured cells, insulators' volumes were typically 2% too large with Pr or Nd and 1 to 2% too small with Dy to Tm, against 0.5% too large with Y, La or Lu. Sm's empty 4f level may really lie below the conduction band, and narrow the gap.", "Magnetism: no moments survive from a start with parallel spins. Sm's 4f moment is left out, since its 4f electrons are held in the core.", "Band gap (rVV10): 1.42 eV, direct, at Γ."]}, "run_times": {"this_calculation": ["The learned potential PET-OMat, first guess at the structure, which DFT may not use (28 atoms): 8 s on 4 vCPUs (AMD EPYC).", "VASP, rVV10 single point, 3 runs (28 atoms): from 2.2 min (9 k-points, spin-polarised, light settings) to 3.8 min (36 k-points) on 32 vCPUs, summing to 8.4 min.", "The learned potential PET-OMat, finite-difference Hessian to precondition DFT's relaxation, 2 runs (28 atoms): 9 to 15 s each on 4 vCPUs.", "VASP, rVV10 relaxation, 2 runs (28 atoms, 9 k-points): 5.4 min (4 steps) and 6.7 min (5 steps) on 32 vCPUs (Intel Xeon).", "VASP, rVV10 single point with band energies (28 atoms, 12 k-points, bands at 45 k-points): 7.2 min on 32 vCPUs (Intel Xeon).", "Together these used 15 vCPU-hours."]}}